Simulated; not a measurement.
{"formula": "K2CoH5", "space_group": "P4/mmm", "property": "spin–orbit splittings at the band edges", "method": {"name": "r²SCAN with spin–orbit coupling", "program": "dft", "known_error": "In our tests on 11 semiconductors with no atom heavier than tellurium, r²SCAN's split-off energies were typically 5% under the measured ones (in Carrier and Wei, arXiv:cond-mat/0403409), while its gaps are usually too narrow, and its spin splittings have had only one test against measurement (Sakano et al., arXiv:1205.3005)."}, "notes": ["The bands, and so the gap, were made self-consistent with spin–orbit coupling, with no atom moved.", "The crystal has an inversion, which with time reversal keeps every level twofold, so no band's spins are split."], "structure": {"cell": {"a": 5.79, "c": 3.36}, "sites": [["K", "2e", 0, 0.5, 0.5], ["Co", "1a", 0, 0, 0], ["H", "1b", 0, 0, 0.5], ["H", "4j", 0.1896, 0.1896, 0]], "relaxed_in": "r²SCAN", "starting_structure": "a calculated one, made by putting other elements into a structure from the Materials Project or the Crystallography Open Database and relaxing it with the learned potential PET-OMat"}, "values": {"r²SCAN_gap_without_the_coupling_eV": 0.99, "r²SCAN_gap_with_the_coupling_eV": 0.93, "valence_top_at": "M", "conduction_bottom_at": "A", "valence_spin_splitting_meV": 0, "valence_spin_splitting_coefficient_α_eV_Å": 0, "conduction_spin_splitting_meV": 0, "conduction_spin_splitting_coefficient_α_eV_Å": 0}, "ground_state": {"method": "r²SCAN", "program": "dft", "energy_above_hull_meV_per_atom": 52, "magnetic_order": "none"}, "notes_on_the_results": {"notes": ["Without the coupling, neither edge is a threefold level that lies clear of the other bands, so no split-off energy is given.", "The remaining notes are on the crystal's structure and ground state.", "At its size, the gap in r²SCAN is typically 20 to 40% too narrow, by our tests, and can be under half the real one."]}, "run_times": {"this_property": ["r²SCAN+SOC single point with band energies (8 atoms, 128 k-points, with a search for the band edges over many further k-points): 7 s on 16 vCPUs (Intel Xeon)."]}}